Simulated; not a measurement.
{"formula": "Ti3NbO8", "space_group": "P2/m", "property": "electric field gradients and quadrupole couplings", "method": {"name": "r²SCAN+U (U = 1.4 eV on Ti)", "program": "dft", "known_error": "In our tests on 74 crystals, none a known magnet or with a U, 83 quadrupole couplings lay typically 10% from the measured ones, but small ones can be far off, and in four salts with nearly degenerate d orbitals Fe's Mössbauer splittings were mostly 1.6 to 3 times too large."}, "notes": ["The gradients are for atoms at rest. Vzz is the tensor's principal value of largest size. A coupling is the size of eQVzz/h, for the isotope's tabulated quadrupole moment Q (Stone, IAEA, INDC(NDS)-0833, 2021). A site's number counts its element's sites in the structure's order.", "The gradients are those of the magnetic state, whose order, uneven filling of the orbitals or slight distortion can give a site a gradient or an asymmetry that the structure's symmetry forbids. Where it makes a site's atoms differ, the largest is given. An NQR line leaves out the hyperfine field of that order, which would split it.", "The remaining notes are on the crystal's structure and ground state.", "r²SCAN+U can choose the wrong magnetic order, or give one to a crystal that really has none."], "caution": "Some of these results are doubtful; see the notes after them.", "structure": {"cell": {"a": 4.66, "b": 2.983, "c": 9.328, "beta": 90.57}, "sites": [["Ti", "1a", 0, 0, 0], ["Ti", "2n", 0.496, 0.5, 0.759], ["Nb", "1c", 0, 0, 0.5], ["O", "2m", 0.2992, 0, 0.6553], ["O", "2m", 0.3103, 0, 0.1498], ["O", "2n", 0.1906, 0.5, 0.903], ["O", "2n", 0.2102, 0.5, 0.3974]], "relaxed_in": "r²SCAN+U (U = 1.4 eV on Ti)", "starting_structure": "a calculated one from the Materials Project"}, "values": {"sites": {"Ti1": {"Vzz_1e21_V_per_m2": -2.52, "asymmetry": 0.43, "isotope": "49Ti", "quadrupole_coupling_size_MHz": 15.0, "highest_NQR_line_MHz": 3.16}, "Ti2": {"Vzz_1e21_V_per_m2": -0.89, "asymmetry": 0.99, "isotope": "49Ti", "quadrupole_coupling_size_MHz": 5.29, "highest_NQR_line_MHz": 1.01}, "Nb": {"Vzz_1e21_V_per_m2": -1.81, "asymmetry": 0.82, "Vzz_axis": "at 85° to its shortest bond (to O)", "isotope": "93Nb", "quadrupole_coupling_size_MHz": 14.0, "highest_NQR_line_MHz": 2.2}, "O1": {"Vzz_1e21_V_per_m2": -2.72, "asymmetry": 0.27, "isotope": "17O", "quadrupole_coupling_size_MHz": 1.68, "highest_NQR_line_MHz": 0.498}, "O2": {"Vzz_1e21_V_per_m2": -2.75, "asymmetry": 0.94, "isotope": "17O", "quadrupole_coupling_size_MHz": 1.7, "highest_NQR_line_MHz": 0.455}, "O3": {"Vzz_1e21_V_per_m2": -2.66, "asymmetry": 0.76, "isotope": "17O", "quadrupole_coupling_size_MHz": 1.65, "highest_NQR_line_MHz": 0.454}, "O4": {"Vzz_1e21_V_per_m2": 2.37, "asymmetry": 0.72, "isotope": "17O", "quadrupole_coupling_size_MHz": 1.46, "highest_NQR_line_MHz": 0.406}}}, "ground_state": {"method": "r²SCAN+U", "program": "dft", "energy_above_hull_meV_per_atom": 17, "magnetic_order": "ferromagnetic", "kind_of_order_is_decided_in_this_method": false}, "notes_on_the_results": {"notes": ["At Nb, a coarser mesh of k-points changes the gradient by 5%.", "By Löwdin's projections, Nb's d orbitals hold 3.13 electrons, and dxy + dx²−y² − (dxz + dyz)/2 − dz² is −0.16, with z along the axis of Vzz. These counts move charge from anions to cations, so they compare only between sites with like neighbours, and to about 0.03 electron. A positive imbalance makes Vzz more positive, but uneven p orbitals, which aren't counted, often outweigh it.", "At Ti1, Ti2, O1, O2, O3 and O4, a coarser mesh of k-points may change the gradient by up to a quarter, or by 0.04 × 10²¹ V/m² where it is small.", "Where the asymmetry is near 1, Vzz's sign and axis say little.", "The remaining notes are on the crystal's structure and ground state.", "Another structure of this formula, one from the Materials Project in space group C2/m, lies 10 meV per atom below the crystal.", "The magnetic order is undecided, since the lowest states are too close to rank with confidence.", "The ground state's Fermi level lies about 0.6 eV above a gap of about 2.1 eV, with 1 electron between them for every 12 atoms.", "The crystal comes out as a metal with its U, which suits insulators: a U favours moments, and an order of charges or orbitals that would open a gap can be missed."]}, "run_times": {"this_property": ["r²SCAN+U single point with electric field gradients, 2 runs (12 atoms, spin-polarised): 42 s (672 k-points) and 76 s (1,400 k-points) on 16 vCPUs (AMD EPYC).", "r²SCAN+U single point (12 atoms, 672 k-points, spin-polarised): 50 s on 16 vCPUs (AMD EPYC).", "Together these used 45 vCPU-minutes."]}}